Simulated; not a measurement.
{"formula": "RbNaCd2Sb2", "space_group": "P-3m1", "property": "refractive index and optical absorption", "method": {"name": "r²SCAN+rVV10 by independent particles, moved to HSE06's gap, without excitons, local fields, phonons or spin–orbit coupling", "program": "dft"}, "notes": ["Coordinates of k are in the reciprocal axes of the conventional cell."], "caution": "Some of these results are doubtful; see the notes after them.", "structure": {"cell": {"a": 4.839, "c": 9.008}, "sites": [["Rb", "1a", 0, 0, 0], ["Na", "1b", 0, 0, 0.5], ["Cd", "2d", "1/3", "2/3", 0.3437], ["Sb", "2d", "1/3", "2/3", 0.7212]], "relaxed_in": "r²SCAN+rVV10", "starting_structure": "a calculated one from the Alexandria database"}, "values": {"refractive_index_at_589_nm": null, "onset_of_direct_absorption_at_1_per_μm_eV": null}, "ground_state": {"method": "r²SCAN+rVV10", "program": "dft", "energy_above_hull_meV_per_atom": 18, "magnetic_order": "none"}, "notes_on_the_results": {"notes": ["The unshifted direct gap is under 0.15 eV. The dipoles grow as one over that gap, and a shift doesn't shrink them, so the absorption near the edge can be far too high. So none of the figures in these notes is given as a value.", "Optical spectrum by independent particles, in the DFT code with r²SCAN+rVV10, without excitons, local fields, phonons or spin–orbit coupling. Every transition is moved up by 0.28 eV, which makes the least direct gap 0.40 eV, as in HSE06. That is also its band gap, to within 0.02 eV.", "The transition across r²SCAN+rVV10's least direct gap, at a point near k = (0, 0, 0.1), is weak: its Kane energy 2|p|²/m is 0.18 eV, as a mean over polarisations (0.27 across c and 0.00 along c). That is summed over the 2 transitions within about 0.03 eV of the lowest. The first one at that point whose mean Kane energy is 1 eV or more lies 0.67 eV higher.", "Averaged over polarisations, absorption reaches 1 per μm (10⁴ cm⁻¹) at 0.98 eV, which is 0.60 eV above the band gap of 0.38 eV, and 10 per μm at 1.50 eV. At 589 nm (2.10 eV) it is 14 per μm. Direct absorption that is under 1 per μm, but can still matter in a thick piece, begins at the least direct gap of 0.40 eV.", "Some polarisation reaches 1 per μm at 0.98 eV, and at 1.43 eV all of them do, a spread of 0.45 eV. By axis, it is first reached at 0.98 eV across c and 1.43 eV along c.", "Up to 7 eV, the mean ε₂, smoothed by 0.1 eV, has a peak of 21 at 3.3 eV.", "With the ions held, the mean permittivity is 11.69 in the static limit, for a long-wave index of 3.42 and a birefringence of 0.766. At 589 nm the mean refractive index is 3.53 (3.59 across c and 3.45 along c), with a birefringence of 0.144. That photon's energy lies above the direct gap, so the index there is the real part of a complex one, and can change fast with the wavelength. The mean index rises by 0.5944 from 656 to 486 nm, for an Abbe number of 4.3, which doesn't count, since the crystal absorbs at or near those wavelengths.", "Sunlight (AM1.5G) offers 67.1 mA/cm² above the band gap of 0.38 eV, of which a film 500 nm thick on a mirror, with no reflection at its front, absorbs 53.3. With only the radiative loss of a perfect absorber with that gap, the film's efficiency would be 6.7%.", "The shift exceeds the gap that it corrects, so the strength of the absorption near the edge is uncertain. If p, d or f levels of Sb form a band edge, spin–orbit coupling mixes them, which can brighten a weak or forbidden transition, though not one that parity forbids, and can shrink the spread between polarisations.", "The remaining notes are on the crystal's structure and ground state.", "In r²SCAN+rVV10, a gap as narrow as this crystal's is often half the real one, or less."], "on_the_method": {"known_error": "Our tests don't cover a spectrum that fails its checks."}}, "run_times": {"this_property": ["HSE06 single point with band energies, 2 runs (6 atoms, 108 k-points): 12 s (bands at 3 k-points) and 18 s (bands at 4 k-points) on 16 vCPUs (AMD EPYC).", "r²SCAN+rVV10 single point with independent-particle optics (6 atoms, 405 k-points, 77 bands, k·p interpolation between the k-points): 54 s on 4 vCPUs (Intel Xeon).", "r²SCAN+rVV10 single point with independent-particle optics (6 atoms, 405 k-points, 1 k-point for the optics, 9 empty bands): 34 s on 4 vCPUs (Intel Xeon).", "Together these used 14 vCPU-minutes."]}}